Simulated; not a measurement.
{"formula": "Rb4HgAs2", "space_group": "R-3m", "property": "band gap", "method": {"name": "HSE06, without phonons or spin–orbit coupling, but for the values that name the coupling", "program": "dft", "known_error": "In our tests on 150 semiconductors to which it gave 1 to 4 eV, HSE06 missed the measured gap by 0.3 eV on average, and was up to about 1 eV too narrow in ionic ones."}, "notes": ["The change that spin–orbit coupling makes to the gap is from HSE06 made self-consistent with it.", "Coordinates of k are in the reciprocal axes of the conventional cell."], "values": {"band_gap_eV": 1.25, "gap_type": "indirect", "valence_top_at": "zone-boundary point k = (0.5, 0, 0.5)", "conduction_bottom_at": "Γ", "least_direct_gap_eV": 1.4, "least_direct_gap_at": "Γ", "band_gap_with_spin_orbit_eV": 1.25, "least_direct_gap_with_spin_orbit_eV": 1.31}, "structure": {"cell": {"a": 5.954, "c": 28.411}, "sites": [["Rb", "6c", 0, 0, 0.2074], ["Rb", "6c", 0, 0, 0.384], ["Hg", "3a", 0, 0, 0], ["As", "6c", 0, 0, 0.0874]], "relaxed_in": "r²SCAN+rVV10", "starting_structure": "a calculated one, made by putting other elements into a structure from the Materials Project or the Crystallography Open Database and relaxing it with the learned potential PET-OMat"}, "ground_state": {"method": "r²SCAN+rVV10", "program": "dft", "energy_above_hull_meV_per_atom": 0, "band_gap_eV": 0.88, "band_gap_with_spin_orbit_eV": 0.88, "magnetic_order": "none"}, "run_times": {"this_property": ["HSE06 single point with band energies, 2 runs (7 atoms): 10 s (16 k-points, bands at 1 k-point) and 27 s (64 k-points, bands at 2 k-points) on 16 vCPUs (AMD EPYC).", "HSE06+SOC single point with band energies (7 atoms, 16 k-points, bands at 1 k-point): 49 s on 16 vCPUs (AMD EPYC).", "Together these used 23 vCPU-minutes."]}}